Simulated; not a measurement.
{"formula": "La3MgN", "space_group": "Pm-3m", "property": "relaxed structure and formation energy", "method": {"name": "r²SCAN+rVV10", "program": "dft", "known_error": "On compounds with a large volume per atom in our tests, it missed measured formation enthalpies by 0.06 eV per atom and volumes by 1.7% on average. Its competing phases and elements may have used one too. Put on one zero, their energies agreed within 0.13 meV per atom in nine of ten, but about one magnetic run in fifty ended in another state."}, "notes": ["A learned potential took the relaxation's first steps, and DFT finished it. No distortion of lower symmetry was looked for, except any that an order of spins or orbitals brings, so the crystal may be unstable against one.", "The hull is built from a list of measured and predicted phases of these elements, in the same method. Most of those were relaxed by a learned potential and then loosely by DFT, which in a few left the potential's cell as it was.", "The states at the Fermi level are averaged over about 0.1 eV.", "The formation energy is relative to double hcp La, hcp Mg and N₂ molecules.", "Our list of phases has no other structure of this formula, so none was compared."], "structure": {"cell": {"a": 5.162}, "sites": [["La", "3c", 0, 0.5, 0.5], ["Mg", "1a", 0, 0, 0], ["N", "1b", 0.5, 0.5, 0.5]], "relaxed_in": "r²SCAN+rVV10", "before_relaxation": {"source": "a calculated one from the Alexandria database", "space_group": "Pm-3m", "cell": {"a": 5.169}, "sites": [["La", "3c", 0, 0.5, 0.5], ["Mg", "1a", 0, 0, 0], ["N", "1b", 0.5, 0.5, 0.5]]}}, "values": {"formation_energy_eV_per_atom": -0.729, "energy_above_hull_meV_per_atom": 0, "cohesive_energy_eV_per_atom": 4.59, "band_gap_eV": 0.0, "states_at_fermi_level_per_eV_per_atom": 0.85, "unenhanced_sommerfeld_coefficient_mJ_per_K2_per_mol_of_atoms": 2.01, "density_g_per_cm3": 5.49, "volume_Å3_per_atom": 27.51, "magnetic_order": "none", "list_of_orders": [{"order": "parallel spins", "energy_meV_per_magnetic_atom": -3.6}, {"order": "no moments", "energy_meV_per_magnetic_atom": 0}], "dimensions_of_bonding": 3, "is_polar": false, "nearest_neighbours_Å": {"La–N": 2.58, "La–Mg": 3.65}, "neighbours": {"La": "2 N at 2.58 Å (180° apart), 8 La at 3.65 Å and 4 Mg at 3.65 Å", "Mg": "12 La at 3.65 Å [cuboctahedron]", "N": "6 La at 2.58 Å [NLa₆ octahedron]"}, "lowest_mixture_of_other_formulas": [{"formula": "La4N3", "space_group": "R-3m", "share_of_atoms": 0.467, "formation_energy_eV_per_atom": -1.388, "structure_is_from": "OQMD"}, {"formula": "LaMg", "space_group": "Pm-3m", "share_of_atoms": 0.4, "formation_energy_eV_per_atom": -0.115, "structure_is_from": "the Materials Project"}, {"formula": "La", "share_of_atoms": 0.133}], "energy_above_that_mixture_meV_per_atom": -36}, "notes_on_the_results": {"notes": ["The relaxed crystal is itself among the listed phases, one from Alexandria.", "This is the lowest state found from six collinear starts. The list's distances and energies, per La, are from rougher runs with fewer k-points, on the structure relaxed from parallel spins. The differences below zero are too small for those runs to tell, and weren't followed up."]}, "run_times": {"relaxation_and_ground_state": ["The learned potential PET-MAD, first guess at the structure, which DFT may not use (5 atoms): 13 s on 4 vCPUs (AMD EPYC).", "r²SCAN+rVV10 single point, 11 runs: from 6 s (5 atoms, 256 k-points, light settings) to 36 s (10 atoms, 128 k-points, spin-polarised, light settings) on 4 vCPUs (AMD EPYC), summing to 2.9 min.", "r²SCAN+rVV10 relaxation, 2 runs (5 atoms, 250 k-points, spin-polarised, 4 steps): 14 to 20 s each on 4 vCPUs (AMD EPYC).", "r²SCAN+rVV10 single point with band energies (5 atoms, 500 k-points, bands at 78 k-points): 14 s on 4 vCPUs (AMD EPYC).", "Together these used 16 vCPU-minutes."]}}